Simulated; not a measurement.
{"guest": "Sn", "face": "NiAl(110)", "about": "Sn in place of Ni, from the face inwards. That bears on whether it gathers at the face of a growing film of NiAl, or is buried in it. The face was cut from the crystal with a = 2.88 Å, with Al and Ni outermost.", "method": "Plane-wave PAW DFT in VASP 6.6.1, with its usual datasets at 450 eV. rev-vdW-DF2 made the structures, from the proposals of the learned potential PET-MAD. RPBE, BEEF-vdW and r²SCAN+rVV10 are single points on those, with all lengths scaled to each one's own lattice. The face is an ideal one, in a small cell with no other defect, and energies are electronic unless they say otherwise. The slab is Al36Ni36, 10.3 Å thick with its lowest 24 atoms held, in a cell of 0.70 nm² by 23.7 Å. Its k-mesh is 3×3 for structures and 4×4 shifted for energies, which are extrapolated from a Gaussian smearing of 0.2 eV, and have a dipole correction. The slab's runs have no spin, and each state was tested for a magnet from one start in rev-vdW-DF2. Against rev-vdW-DF2's, lengths are +1.3% in RPBE, +0.7% in BEEF-vdW, -0.7% in r²SCAN+rVV10. The guest is counted from solid α-Sn, and the atom that it replaces from ferromagnetic solid Ni, which needn't be in equilibrium with this compound.", "search": "One Ni atom was replaced in each of 3 of its planes. At each site, PET-MAD relaxed 32 starts up to 1.5 Å off the site, and DFT the lowest one or two that stayed within 2.4 Å of it and left the other atoms on theirs. Any structure in which whole planes of the film had slid was set aside, even if lower, since these values are for the unfaulted film. The guest may be lower between the atoms, on top of the face, or where a neighbour has filled the site, none of which is sought here, and nor is any barrier.", "known_errors": ["Our check against measurements, mostly quoted ones, had only lone atoms in pure metals, with no halogen and only two on a lattice site. It added the interstitials' zero-point energies. For the deepest H's energy against the enthalpy of solution in the bulk, in 14 cases (H), rev-vdW-DF2 was off by a mean 0.11 eV (24% of their mean size), and by 21% in the changes between them, which met our mark. The first figure is 42% in RPBE, 52% in BEEF-vdW and 23% in r²SCAN+rVV10. For the face's state against the deepest, beside the enthalpy of segregation, in 15 cases (C, S, Si and H), rev-vdW-DF2 was off by a mean 0.29 eV (23% of their mean size), and by 56% in the changes between them, which missed our mark. The first figure is 25% in RPBE, 25% in BEEF-vdW and 30% in r²SCAN+rVV10. Those on a lattice site were off by 0.70 eV (50%) and 0.75 eV (79%), against measurements that we had marked beforehand as weak.", "In random samples, the differences between a case's states and tops moved by a mean 0.01 eV (1% of their mean size) and at most 0.10 eV, in 174 cases, with two more k-points each way in rev-vdW-DF2. Lone atoms' formation energies then moved by a mean 0.01 eV (1% of their mean size) and at most 0.14 eV, in 171 cases. The Bader charges' grid wasn't tested.", "Our DFT code, a second code with its own datasets, differed on the energies between states and tops by a mean 0.02 eV (1% of their mean size) and at most 0.14 eV, in 122 cases, and in r²SCAN+rVV10 by a mean 0.02 eV (1% of their mean size) and at most 0.15 eV, in 122 cases. It didn't repeat the formation energies.", "On lattice sites, a larger slab moved those differences in rev-vdW-DF2 by a mean 0.11 eV (13% of their mean size) and at most 0.53 eV, in 18 cases, and the formation energies by a mean 0.09 eV (5% of their mean size) and at most 0.59 eV, in 20 cases.", "Between the atoms, a larger slab moved those differences in rev-vdW-DF2 by a mean 0.08 eV (4% of their mean size) and at most 0.37 eV, in 9 cases, and the formation energies by a mean 0.05 eV (4% of their mean size) and at most 0.20 eV, in 9 cases.", "With three times the starts, on the same potential, 1 of 119 states and 1 of 15 tops were new or over 0.05 eV lower."], "sites": [{"site_under_the_outermost_atoms_Å": 0.2, "the_guest_lies": "beside or over the vacancy, rather than in it", "formation_energy_eV": {"rev-vdW-DF2": 0.27, "RPBE": 0.34, "BEEF-vdW": 0.34, "r²SCAN+rVV10": 0.3, "range": "0.07 eV, 22% of their mean size", "signs": "agree"}, "energy_over_that_at_4.2_Å_eV": {"rev-vdW-DF2": -3.36, "RPBE": -3.23, "BEEF-vdW": -3.33, "r²SCAN+rVV10": -3.54, "range": "0.31 eV, 9% of their mean size", "signs": "agree"}, "in_rev-vdW-DF2": {"move_off_the_site_Å": 1.45, "height_over_the_clean_face's_outermost_atoms_Å": 1.25, "nearest_neighbours_Å": {"Al": [2.87, 2.88, 2.89, 2.89], "Ni": [3.15, 3.18]}, "bader_charge_e": -0.36, "largest_move_of_a_film_atom_Å": 0.11, "it_and_its_neighbours_Å": "Sn 0.00 0.00 1.25; Al 1.50 2.07 -0.05; Al -1.49 -2.09 -0.05; Al -2.49 0.66 -0.06; Al 2.49 -0.68 -0.06; Ni -0.95 2.66 -0.15; Ni 0.95 -2.69 -0.15"}}, {"site_under_the_outermost_atoms_Å": 2.1, "the_guest_lies": "in the site", "formation_energy_eV": {"rev-vdW-DF2": 2.83, "RPBE": 2.88, "BEEF-vdW": 2.95, "r²SCAN+rVV10": 3.04, "range": "0.21 eV, 7% of their mean size", "signs": "agree"}, "energy_over_that_at_4.2_Å_eV": {"rev-vdW-DF2": -0.8, "RPBE": -0.68, "BEEF-vdW": -0.72, "r²SCAN+rVV10": -0.79, "range": "0.12 eV, 16% of their mean size", "signs": "agree"}, "in_rev-vdW-DF2": {"move_off_the_site_Å": 0.31, "height_over_the_clean_face's_outermost_atoms_Å": -1.83, "nearest_neighbours_Å": {"Ni": [2.63, 2.63, 2.83, 2.83, 3.1, 3.1], "Al": [2.66, 2.66, 2.69, 2.69, 2.82, 2.82, 2.83, 2.83]}, "bader_charge_e": -0.81, "largest_move_of_a_film_atom_Å": 0.53, "it_and_its_neighbours_Å": "Sn 0.00 0.00 -1.83; Ni 1.89 0.67 -0.13; Ni -1.89 -0.67 -0.13; Al -1.51 -2.17 -2.10; Al 1.51 2.17 -2.10; Al 2.59 -0.71 -2.10; Al -2.59 0.71 -2.10; Al -0.53 1.49 0.51; Al 0.53 -1.49 0.51; Al -0.50 1.40 -4.23; Al 0.50 -1.40 -4.24; Ni 0.95 -2.65 -2.12; Ni -0.95 2.65 -2.12; Ni -1.93 -0.68 -4.15; Ni 1.93 0.68 -4.15"}}, {"site_under_the_outermost_atoms_Å": 4.2, "the_guest_lies": "in the site", "formation_energy_eV": {"rev-vdW-DF2": 3.63, "RPBE": 3.56, "BEEF-vdW": 3.67, "r²SCAN+rVV10": 3.83, "range": "0.27 eV, 7% of their mean size", "signs": "agree"}, "in_rev-vdW-DF2": {"move_off_the_site_Å": 0.13, "height_over_the_clean_face's_outermost_atoms_Å": -4.02, "nearest_neighbours_Å": {"Al": [2.65, 2.65, 2.7, 2.7, 2.72, 2.72, 2.72, 2.72], "Ni": [2.76, 2.76, 2.84, 2.84, 2.95, 2.95]}, "bader_charge_e": -1.06, "largest_move_of_a_film_atom_Å": 0.34, "it_and_its_neighbours_Å": "Sn 0.00 0.00 -4.02; Al -1.49 -2.19 -4.12; Al 1.49 2.19 -4.12; Al -2.59 0.74 -4.12; Al 2.59 -0.74 -4.12; Al 0.52 -1.48 -1.81; Al -0.52 1.48 -1.81; Al 0.51 -1.43 -6.28; Al -0.51 1.44 -6.28; Ni -1.88 -0.66 -2.11; Ni 1.88 0.66 -2.11; Ni 0.97 -2.67 -4.05; Ni -0.96 2.68 -4.05; Ni -1.91 -0.67 -6.17; Ni 1.91 0.67 -6.17"}}], "doubts": ["Some of these results are doubtful; see the notes after them."], "notes_on_the_results": {"doubts": ["The state at 2.1 Å isn't the lowest that was found. A structure with one of the film's atoms moved by over 1.5 Å lies 1.44 eV lower, in rev-vdW-DF2 on the structures' mesh, and such structures weren't sought for themselves."]}, "run_times": ["rev-vdW-DF2 single points on a crystal at several volumes in VASP, 3 runs (1 to 2 atoms): 356 to 444 s each on 16 vCPUs (AMD EPYC).", "RPBE single points on a crystal at several volumes in VASP, 3 runs (1 to 2 atoms): 28 to 41 s each on 16 vCPUs (AMD EPYC, Intel Xeon).", "BEEF-vdW single points on a crystal at several volumes in VASP, 3 runs (1 to 2 atoms): 380 to 406 s each on 16 vCPUs (AMD EPYC, Intel Xeon).", "r²SCAN+rVV10 single points on a crystal at several volumes in VASP, 3 runs (1 to 2 atoms): 86 to 303 s each on 16 vCPUs (AMD EPYC).", "a search with the learned potential PET-MAD, 4 runs (72 atoms): 46 to 65 s each on 16 vCPUs (AMD EPYC).", "rev-vdW-DF2 relaxation of a slab in VASP, with the learned potential PET-MAD choosing the steps, 6 runs (72 atoms): 635 to 836 s each on 16 vCPUs (AMD EPYC, Intel Xeon).", "rev-vdW-DF2 single point on a slab in VASP, with Bader's charges by critic2, 4 runs (72 atoms): 453 to 655 s each on 16 vCPUs (AMD EPYC, Intel Xeon).", "RPBE, BEEF-vdW and r²SCAN+rVV10 single points on a slab in VASP, 3 runs (72 atoms): 2,386 to 3,357 s each on 16 vCPUs (AMD EPYC, Intel Xeon).", "rev-vdW-DF2 test for spin in VASP, 4 runs (72 atoms): 1,270 to 8,032 s each on 16 vCPUs (AMD EPYC, Intel Xeon).", "RPBE, BEEF-vdW and r²SCAN+rVV10 single points on a slab in VASP (72 atoms): 1,551 s on 32 vCPUs (AMD EPYC)."]}